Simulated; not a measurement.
{"material": "amorphous SiO₂/largely crystalline HfO₂ with an oxide layer of 75% Sc and 25% Sm", "family": "dipole layers between amorphous silica and largely crystalline hafnia", "design": {"dopant": "Sm", "codopant": "Sc", "share": 75}, "added_cations_1e14_per_cm2": {"Sc": 5.44, "Sm": 1.81}, "method": "Learned potentials made this structure. NEP89 quenched the two films, and PET-MAD relaxed them, and then, with every mass set to 25 u, melted the middle of the stack at 5000 K, held it at 3200 K for 4.5 ps, cooled it to 1400 K in 9 ps and then to 100 K, and relaxed it. r²SCAN in our DFT code at 500 eV (PAW, Γ point, dipole correction) then relaxed it for up to 12 steps, towards 0.12 eV/Å. Atoms tagged 0 stayed where the potentials put them, and those tagged 2 moved as one body. The undoped stacks' and crystalline oxides' values were calculated beforehand in our DFT code, with the same PAW files. A threshold shift is the vacuum step of a blank, which is the same stack with a layer of HfO₂, less this stack's. The learned potential is poor for open 4f shells, so it melted Y in place of Sm, and only the DFT relaxation tells the two apart. There Sm is trivalent, with its 4f electrons held in the core, so their levels are left out of the gap.", "check_against_measurements": "This method missed its check: for six elements, differences between mean shifts were 0.32 V off, where 0.25 was allowed and predicting no change gives 0.44. That supports a large change's direction, and not its size. The other quantities are unchecked. Measured with Sc alone, in other stacks: −0.05 V for a whole film of its oxide, with fixed charge taken out (Adachi et al., ECS Transactions 11(4), 157, 2007). No measured shift was compared for Sm.", "limits": "There is no silicon channel, gate metal or fixed charge, and the layer was put at the interface by hand. The potentials have no explicit long-range electrostatics. PET-MAD's energies favour large dipoles more than r²SCAN's do, so it probably exaggerates differences between layers. The slab's free faces can set its gap. The melt's height is fixed by an assumed volume for each oxide, which the added thickness mostly repeats.", "note": "This is one small glass. Its step scatters from glass to glass by 0.6 to 1.2 V, depending on the layer, so only the mean of many is a prediction. A state's shares are as our DFT code divides it among the atoms, and another division would give other shares.", "caution": "Some of these results are doubtful; see the notes after them.", "zero_of_the_shifts": "The blank only adds HfO₂ to HfO₂, which should shift nothing, yet its vacuum step lies 0.26 ± 0.05 V from that of the stack with no layer, for an unknown cause. So the zero of these shifts is unsure by about that much, and those from the blank were mostly more negative than the measured ones. This layer's mean shift is negative from the blank and positive from the stack with no layer, so the calculation doesn't show which way it moves a threshold.", "threshold_shift_of_all_cells_V": {"mean": -0.193, "standard_error": 0.064, "cells": 128, "mean_from_the_stack_with_no_layer": 0.072}, "r2SCAN": {"vacuum_step_hafnia_less_silica_eV": 0.624, "slab_gap_eV": 1.449, "highest_filled_state_shares": {"O": 0.95, "Si": 0.0, "Hf": 0.04, "Sc": 0.0, "Sm": 0.0}, "lowest_empty_state_shares": {"O": 0.45, "Si": 0.54, "Hf": 0.0, "Sc": 0.0, "Sm": 0.01}, "threshold_shift_V": -2.268, "largest_force_left_eV_per_angstrom": 0.119, "dopants": {"Sc": {"effective_coordination_number": 4.86, "oxygen_bond_angstrom": 2.073, "share_of_its_oxygens_on_Si": 0.42, "share_of_its_oxygens_on_Hf": 0.67}, "Sm": {"effective_coordination_number": 5.66, "oxygen_bond_angstrom": 2.305, "share_of_its_oxygens_on_Si": 0.46, "share_of_its_oxygens_on_Hf": 0.62}}, "Si_O_Si_bridges": 41, "oxygens_on_one_Si": 13, "O_O_bonds": 0}, "structure_from_the_learned_potentials": {"cell_angstrom": [10.5, 10.5, 29.0], "elements": "O O O O O O Si Si Si O O O Si O Si Si Si Si O O O O O Si O O O Si O O Si O O O Si O O O Si O O Si O O O O O Si Si O Si O O O O O Si O O Si O Si O Si Si Si O O Si O O O O Hf Hf O Hf Hf O O Hf O O O Hf O O O O O O O Hf O Hf O O O O O Hf Hf O O O Hf Hf Hf O Hf O Hf O O O Hf O Hf O O O O O Hf O O O O O Hf O O Hf O Hf O O O Hf O O Hf Hf O O O O Sc O O Sm O Sc Sc Sc Sm O Sc O O Sc O O O", "tags": "11001100000011010001100001110101101101101100000100001011100001010101011112222112122221212122212121222122211211112112121221211112221211111111221211111111111111111111", "positions_angstrom": [[8.849, 7.084, 14.791], [7.607, 1.168, 12.55], [2.245, 6.961, 6.086], [9.739, 0.756, 5.3], [0.274, 1.368, 10.908], [7.248, 10.192, 10.322], [4.377, 3.445, 6.868], [8.325, 4.834, 6.648], [2.793, 5.748, 7.015], [3.972, 4.904, 6.236], [1.731, 2.239, 8.938], [9.006, 8.667, 5.628], [4.255, 6.354, 12.52], [5.044, 0.824, 13.302], [6.05, 4.673, 8.876], [7.863, 10.183, 11.861], [5.438, 9.182, 6.704], [8.047, 7.608, 6.425], [8.058, 1.578, 7.071], [1.068, 4.011, 14.311], [3.833, 7.184, 10.965], [2.16, 9.079, 7.837], [0.265, 2.458, 6.876], [9.608, 6.411, 8.659], [4.755, 3.789, 8.428], [6.76, 4.117, 10.183], [2.039, 9.283, 16.496], [0.483, 10.313, 11.29], [3.973, 8.956, 6.029], [8.296, 4.659, 12.175], [6.451, 1.424, 6.948], [6.05, 3.21, 12.506], [3.434, 2.985, 14.128], [10.213, 9.863, 7.507], [9.709, 5.057, 11.312], [10.455, 3.88, 10.442], [1.187, 9.284, 5.429], [5.718, 6.24, 9.292], [2.355, 3.835, 13.264], [9.506, 5.06, 7.761], [9.255, 6.135, 10.19], [1.741, 10.138, 15.146], [5.422, 9.258, 8.347], [1.712, 4.614, 7.486], [3.032, 2.526, 6.754], [6.487, 8.022, 6.298], [5.645, 2.652, 6.236], [4.307, 6.878, 9.499], [9.346, 2.083, 6.21], [3.34, 6.514, 8.327], [2.411, 8.58, 6.301], [6.914, 4.845, 7.495], [7.4, 9.08, 12.914], [8.411, 7.38, 8.034], [0.53, 9.427, 9.941], [9.518, 9.925, 11.964], [1.088, 2.683, 10.501], [0.404, 7.352, 8.43], [8.251, 6.157, 5.711], [1.647, 2.975, 7.509], [6.047, 0.08, 6.145], [6.314, 1.816, 13.281], [5.942, 1.275, 8.481], [6.708, 4.46, 11.782], [10.173, 9.781, 5.886], [5.827, 10.455, 9.492], [8.738, 3.546, 5.726], [4.65, 10.402, 10.533], [0.667, 8.96, 8.451], [5.716, 5.714, 12.124], [1.832, 10.041, 12.063], [2.054, 3.127, 11.763], [5.536, 6.89, 19.552], [2.041, 4.359, 22.168], [9.038, 4.353, 22.174], [0.289, 0.218, 21.876], [0.294, 6.943, 23.269], [7.359, 7.988, 19.614], [5.598, 9.377, 20.011], [7.292, 5.468, 21.889], [9.058, 0.227, 17.547], [7.292, 0.219, 21.883], [5.543, 5.799, 23.7], [0.273, 2.94, 21.685], [3.79, 1.69, 23.269], [7.619, 6.708, 17.787], [2.039, 0.55, 23.686], [1.839, 1.263, 15.467], [5.538, 2.987, 23.654], [3.65, 4.178, 18.026], [2.049, 8.243, 23.632], [3.808, 8.192, 21.681], [0.285, 1.691, 23.268], [2.005, 4.089, 20.05], [3.799, 6.945, 23.269], [5.516, 6.924, 16.13], [9.045, 8.24, 23.646], [9.01, 9.203, 20.143], [2.045, 5.803, 23.692], [2.033, 2.99, 23.635], [5.544, 9.605, 22.165], [0.164, 7.961, 19.611], [9.041, 0.545, 23.694], [3.794, 0.219, 21.874], [5.549, 8.241, 23.644], [7.275, 2.687, 19.502], [5.606, 0.048, 18.117], [5.544, 4.354, 22.177], [1.963, 9.333, 19.99], [3.88, 2.855, 19.535], [0.446, 3.942, 17.91], [4.058, 1.408, 15.125], [5.536, 0.544, 23.692], [0.466, 1.343, 17.771], [4.284, 1.395, 17.107], [7.288, 1.691, 23.276], [9.047, 1.561, 19.431], [9.04, 9.604, 22.167], [3.827, 9.45, 18.195], [9.047, 5.797, 23.698], [3.798, 2.94, 21.688], [0.071, 9.403, 18.181], [3.796, 5.467, 21.884], [1.894, 10.391, 18.26], [2.245, 1.573, 19.488], [7.231, 1.401, 17.672], [9.264, 1.632, 16.004], [9.032, 2.988, 23.652], [7.286, 2.938, 21.691], [2.042, 9.609, 22.161], [9.089, 4.065, 19.917], [0.29, 5.466, 21.883], [3.812, 7.978, 19.594], [3.44, 6.835, 17.798], [0.333, 2.606, 19.495], [7.344, 4.014, 17.891], [7.371, 9.334, 18.093], [5.495, 1.579, 19.549], [2.028, 5.458, 18.478], [0.291, 6.5, 18.013], [0.288, 8.19, 21.683], [7.296, 6.945, 23.276], [9.099, 5.35, 18.284], [7.298, 8.189, 21.686], [2.041, 6.818, 19.936], [0.498, 9.596, 14.362], [5.578, 9.564, 16.229], [9.157, 8.935, 14.107], [3.295, 10.005, 14.552], [5.588, 4.069, 20.011], [3.882, 9.621, 12.385], [8.571, 9.589, 15.885], [0.39, 2.761, 16.073], [4.073, 8.314, 16.112], [7.198, 8.101, 16.291], [5.48, 5.552, 17.871], [4.211, 7.628, 13.456], [9.759, 5.432, 14.298], [9.188, 4.254, 15.842], [6.304, 2.233, 14.879], [7.711, 2.81, 16.206], [0.06, 5.703, 12.476], [3.14, 5.242, 12.835], [9.024, 6.693, 19.836]]}, "structure_after_r2SCAN": {"cell_angstrom": [10.5, 10.5, 29.0], "elements": "O O O O O O Si Si Si O O O Si O Si Si Si Si O O O O O Si O O O Si O O Si O O O Si O O O Si O O Si O O O O O Si Si O Si O O O O O Si O O Si O Si O Si Si Si O O Si O O O O Hf Hf O Hf Hf O O Hf O O O Hf O O O O O O O Hf O Hf O O O O O Hf Hf O O O Hf Hf Hf O Hf O Hf O O O Hf O Hf O O O O O Hf O O O O O Hf O O Hf O Hf O O O Hf O O Hf Hf O O O O Sc O O Sm O Sc Sc Sc Sm O Sc O O Sc O O O", "tags": "11001100000011010001100001110101101101101100000100001011100001010101011112222112122221212122212121222122211211112112121221211112221211111111221211111111111111111111", "positions_angstrom": [[8.68, 6.62, 14.508], [7.488, 0.918, 12.55], [2.245, 6.961, 6.086], [9.739, 0.756, 5.3], [0.068, 1.372, 10.736], [7.238, 10.147, 10.227], [4.377, 3.445, 6.868], [8.325, 4.834, 6.648], [2.793, 5.748, 7.015], [3.972, 4.904, 6.236], [1.731, 2.239, 8.938], [9.006, 8.667, 5.628], [4.244, 6.077, 12.541], [4.879, 0.619, 13.064], [6.05, 4.673, 8.876], [7.821, 10.013, 11.768], [5.438, 9.182, 6.704], [8.047, 7.608, 6.425], [8.058, 1.578, 7.071], [1.026, 3.676, 14.14], [3.789, 6.977, 10.994], [2.16, 9.079, 7.837], [0.265, 2.458, 6.876], [9.608, 6.411, 8.659], [4.755, 3.789, 8.428], [6.767, 4.052, 10.139], [2.011, 8.733, 16.089], [0.404, 10.368, 11.236], [3.973, 8.956, 6.029], [8.329, 4.49, 12.096], [6.451, 1.424, 6.948], [6.064, 3.03, 12.429], [3.399, 2.709, 14.091], [10.213, 9.863, 7.507], [9.721, 5.017, 11.282], [10.504, 3.9, 10.373], [1.187, 9.284, 5.429], [5.726, 6.229, 9.292], [2.354, 3.537, 13.188], [9.506, 5.06, 7.761], [9.248, 6.124, 10.186], [1.718, 9.608, 14.765], [5.422, 9.258, 8.347], [1.712, 4.614, 7.486], [3.032, 2.526, 6.754], [6.487, 8.022, 6.298], [5.645, 2.652, 6.236], [4.291, 6.785, 9.525], [9.346, 2.083, 6.21], [3.34, 6.514, 8.327], [2.411, 8.58, 6.301], [6.914, 4.845, 7.495], [7.398, 8.743, 12.614], [8.411, 7.38, 8.034], [0.572, 9.393, 9.95], [9.477, 9.88, 11.884], [1.03, 2.622, 10.443], [0.404, 7.352, 8.43], [8.251, 6.157, 5.711], [1.647, 2.975, 7.509], [6.047, 0.08, 6.145], [6.149, 1.586, 13.155], [5.942, 1.275, 8.481], [6.736, 4.298, 11.754], [10.173, 9.781, 5.886], [5.817, 10.449, 9.454], [8.738, 3.546, 5.726], [4.605, 10.421, 10.436], [0.667, 8.96, 8.451], [5.724, 5.536, 12.111], [1.777, 10.306, 12.009], [2.048, 2.903, 11.678], [5.544, 6.171, 19.093], [2.058, 3.589, 21.725], [9.055, 3.582, 21.731], [0.306, -0.553, 21.434], [0.311, 6.172, 22.827], [7.388, 7.251, 19.173], [5.625, 8.63, 19.568], [7.309, 4.698, 21.447], [9.095, -0.41, 17.206], [7.309, -0.551, 21.44], [5.56, 5.028, 23.258], [0.29, 2.169, 21.243], [3.807, 0.919, 22.826], [7.652, 6.035, 17.343], [2.056, -0.221, 23.244], [1.724, 0.752, 15.022], [5.555, 2.217, 23.211], [3.598, 3.435, 17.537], [2.066, 7.472, 23.19], [3.825, 7.421, 21.238], [0.302, 0.92, 22.826], [2.026, 3.357, 19.599], [3.816, 6.174, 22.826], [5.544, 6.37, 15.667], [9.062, 7.469, 23.204], [9.027, 8.471, 19.695], [2.062, 5.032, 23.25], [2.05, 2.219, 23.193], [5.561, 8.834, 21.722], [0.182, 7.251, 19.163], [9.058, -0.226, 23.251], [3.811, -0.551, 21.432], [5.566, 7.47, 23.201], [7.255, 1.972, 19.12], [5.635, -0.68, 17.785], [5.561, 3.583, 21.734], [1.999, 8.575, 19.557], [3.871, 2.091, 19.052], [0.431, 3.269, 17.53], [3.926, 1.01, 14.971], [5.553, -0.226, 23.249], [0.512, 0.686, 17.362], [4.063, 0.745, 16.954], [7.305, 0.92, 22.833], [9.056, 0.845, 19.002], [9.057, 8.833, 21.724], [3.851, 8.721, 17.767], [9.064, 5.027, 23.255], [3.815, 2.17, 21.245], [0.102, 8.75, 17.788], [3.813, 4.696, 21.442], [1.943, 9.726, 17.898], [2.214, 0.841, 19.178], [7.2, 0.733, 17.28], [9.263, 1.066, 15.654], [9.049, 2.217, 23.209], [7.303, 2.167, 21.248], [2.059, 8.838, 21.718], [9.113, 3.333, 19.509], [0.308, 4.695, 21.441], [3.809, 7.225, 19.15], [3.422, 6.13, 17.341], [0.345, 1.904, 19.111], [7.374, 3.332, 17.551], [7.416, 8.663, 17.695], [5.511, 0.831, 19.193], [2.027, 4.744, 18.038], [0.3, 5.815, 17.526], [0.305, 7.42, 21.241], [7.314, 6.174, 22.833], [9.106, 4.641, 17.87], [7.315, 7.418, 21.243], [2.047, 6.072, 19.501], [0.611, 8.88, 13.908], [5.611, 9.015, 15.848], [9.178, 8.427, 13.758], [3.327, 9.629, 14.318], [5.562, 3.316, 19.55], [3.745, 9.361, 12.145], [8.613, 9.061, 15.486], [0.36, 2.179, 15.754], [4.1, 7.762, 15.705], [7.228, 7.502, 15.882], [5.473, 4.845, 17.353], [4.104, 7.331, 13.475], [9.805, 5.068, 14.256], [9.14, 3.745, 15.596], [6.087, 1.894, 14.762], [7.707, 2.196, 15.91], [0.065, 5.637, 12.456], [3.153, 4.939, 12.762], [9.056, 5.969, 19.408]]}, "notes_on_the_results": {"known_limit": "Where our DFT code holds a lanthanide's 4f shell in the core, it uses pslibrary's PAW files with an added f projector. That projector was set by agreement with VASP, so a repeat in VASP isn't wholly independent. "}, "run_times": ["melt and quench of 2 cells with the learned potential PET-MAD, 64 runs (164 atoms): 2,531 to 5,647 s each on 4 vCPUs (AMD EPYC, Intel Xeon).", "r²SCAN relaxation in our DFT code, 128 runs (164 atoms): 131 to 772 s each on 16 vCPUs (AMD EPYC, Intel Xeon).", "HSE06 single point in our DFT code, 4 runs (164 atoms): 539 to 1,003 s each on 16 vCPUs (AMD EPYC, Intel Xeon)."]}